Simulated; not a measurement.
{"formula": "PrCrO4", "space_group": "I4_1/amd", "property": "electric field gradients and quadrupole couplings", "method": {"name": "r²SCAN+U (U = 1 eV on Cr)", "program": "our DFT code", "known_error": "In our tests on 74 crystals, none a known magnet or with a U, 83 quadrupole couplings lay typically 10% from the measured ones, but small ones can be far off, and in four salts with nearly degenerate d orbitals Fe's Mössbauer splittings were mostly 1.6 to 3 times too large."}, "notes": ["The gradients are for atoms at rest. Vzz is the tensor's principal value of largest size. A coupling is the size of eQVzz/h, for the isotope's tabulated quadrupole moment Q (Stone, IAEA, INDC(NDS)-0833, 2021).", "The gradients are those of the magnetic state, whose order, uneven filling of the orbitals or slight distortion can give a site a gradient or an asymmetry that the structure's symmetry forbids. Where it makes a site's atoms differ, the largest is given. An NQR line leaves out the hyperfine field of that order, which would split it.", "Any hyperfine field from the 4f moments of Pr is left out.", "The remaining notes are on the crystal's structure and ground state.", "Pr is calculated as trivalent, with its 4f electrons held in the core, so their moment and levels are left out. Its PAW file is pslibrary's, regenerated with an added f projector that was set by agreement with VASP.", "Pr's filled 4f level can really lie above the anions' bands, and narrow the gap greatly.", "r²SCAN+U can choose the wrong magnetic order, or give one to a crystal that really has none."], "caution": "The crystal's structure or ground state is in some doubt; see the notes after the results.", "values": {"sites": {"Pr": {"Vzz_1e21_V_per_m2": null}, "Cr": {"Vzz_1e21_V_per_m2": 6.22, "asymmetry": 0.0, "isotope": "53Cr", "quadrupole_coupling_size_MHz": 22.6, "highest_NQR_line_MHz": 11.3}, "O": {"Vzz_1e21_V_per_m2": -5.13, "asymmetry": 0.71, "Vzz_axis": "at right angles to c", "isotope": "17O", "quadrupole_coupling_size_MHz": 3.18, "highest_NQR_line_MHz": 0.882}}}, "structure": {"origin_choice": 2, "cell": {"a": 7.38, "c": 6.451}, "sites": [["Pr", "4a", 0, 0.75, 0.125], ["Cr", "4b", 0, 0.25, 0.375], ["O", "16h", 0, 0.074, 0.2056]], "relaxed_in": "r²SCAN+U (U = 1 eV on Cr)", "starting_structure": "a measured one from the Crystallography Open Database"}, "ground_state": {"method": "r²SCAN+U", "program": "our DFT code", "energy_above_hull_meV_per_atom": 1, "magnetic_order_without_4f_moments": "antiferromagnetic"}, "notes_on_the_results": {"notes": ["In 10²¹ V/m², Vzz comes out as +0.8 (asymmetry 0.00) at Pr. That isn't given as a value, since the 4f electrons are frozen as a round shell, which leaves out their own gradient.", "By Löwdin's projections, O's p orbital along the axis of Vzz holds 1.74 electrons, and the two across it 1.56 each on average. These counts move charge from anions to cations, so they compare only between sites with like neighbours, and to about 0.03 electron. In our tests an imbalance of under 0.2 electron followed the gradient poorly.", "The remaining notes are on the crystal's structure and ground state.", "The electrons with a U may settle in several states, and this is the lowest that a search found in this cell.", "In our tests on oxides of tetravalent or pentavalent Cr, so narrow a gap in r²SCAN with a U was typically a quarter of HSE06's. So it may be several times too narrow, though the only one that we could set against measurement was too wide."]}, "run_times": {"this_property": ["Our DFT code, r²SCAN+U single point with electric field gradients (12 atoms, 6×6×6 k-mesh, spin-polarised): 39 s on 4 vCPUs (AMD EPYC).", "Our DFT code, r²SCAN+U single point (12 atoms, 6×6×6 k-mesh, spin-polarised): 45 s on 4 vCPUs (AMD EPYC).", "Together these used 5.6 vCPU-minutes."]}}